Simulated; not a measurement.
{"formula": "PaTe3", "space_group": "P2_1/m", "property": "band gap", "method": {"name": "HSE06, without phonons or spin–orbit coupling", "program": "dft", "known_error": "In our tests HSE06 left no gap in two magnets that are measured to have one of about 1 eV or more."}, "notes": ["The calculation keeps the crystal's symmetry, so it could miss a gap that needs orbitals or charges to order, or atoms to pair.", "The remaining notes are on the crystal's structure and ground state.", "Few compounds of Pa have been made, so a missing competing phase is likelier than usual.", "A partly filled 5f shell has several states in r²SCAN, and a calculation can end in one that is up to 0.1 eV per atom above the lowest, with another gap and another ranking of the magnetic orders. In our tests, r²SCAN's volumes for metals with moments on uranium, plutonium or americium ran from 6% too small to 15% too large.", "The ground state's moments on protactinium are the spins alone, without the orbital moments that spin–orbit coupling brings. The real moments on protactinium, and their order, may be quite different, and in many such metals they vanish.", "DFT can miss strong correlation in the 5f bands of protactinium, so the real states at the Fermi level may be quite different.", "r²SCAN+rVV10 can give a metal moments that are too large, or that the real one lacks, and can choose the wrong order."], "values": {"band_gap_eV": 0.0, "sizes_of_the_largest_moments_within_atomic_spheres_μB": {"Pa": 0.71}}, "structure": {"cell": {"a": 6.055, "b": 4.19, "c": 10.336, "beta": 98.22}, "sites": [["Pa", "2e", 0.2092, 0.25, 0.3317], ["Te", "2e", 0.0804, 0.25, 0.8357], ["Te", "2e", 0.586, 0.25, 0.8385], ["Te", "2e", 0.7357, 0.25, 0.4419]], "relaxed_in": "r²SCAN+rVV10", "starting_structure": "a calculated one from the Alexandria database"}, "ground_state": {"method": "r²SCAN+rVV10", "program": "dft", "energy_above_hull_meV_per_atom": 0, "band_gap_eV": 0.0, "band_gap_with_spin_orbit_eV": 0.0, "magnetic_order": "ferromagnetic"}, "notes_on_the_results": {"notes": ["Neither spin has a gap at the Fermi level in HSE06.", "The remaining notes are on the crystal's structure and ground state.", "Spin–orbit coupling takes the ground state's largest spin moment from 0.25 to 0.03 μB."]}, "run_times": {"this_property": ["HSE06 single point with band energies (8 atoms, 72 k-points, bands at 8 k-points, spin-polarised): 27 min on 16 vCPUs (Intel Xeon).", "HSE06 single point with band energies (8 atoms, 72 k-points, bands at 8 k-points, spin-polarised): 7.9 min on 32 vCPUs (Intel Xeon).", "PBEsol+U single point, 4 runs (8 atoms, 12 k-points, spin-polarised): 16 s to 2.3 min each on 4 vCPUs (Intel Xeon), summing to 3.4 min.", "PBEsol+U search for the lowest filling of the orbitals (8 atoms, 12 k-points, spin-polarised, light settings): 3.0 min on 4 vCPUs (Intel Xeon).", "Together these used 12 vCPU-hours."]}}